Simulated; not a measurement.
{"formula": "TiVMn", "space_group": "Amm2", "property": "orbital make-up of the electronic states", "method": {"name": "r²SCAN, with Löwdin's projections of the states", "program": "our DFT code", "known_error": "In our tests on 61 crystals, our DFT code and VASP agreed within 0.05 eV on a centre and 1 point on a share nine times in ten, but another choice of orbitals often changes a share by 10 to 60% of itself, and typically moves a centre by 0.1 eV, or by 0.3 for an early metal's d and 0.7 for a metal's p."}, "notes": ["Our DFT code projects the states on free atoms' orbitals, made orthogonal by Löwdin's method, and our own script averages over energy, so counts and shares are approximate.", "A shell's centre is the mean energy of the middle 80% of its filled states, over all its element's atoms, and its marks are the means around their 10% and 90% points. Its count includes its share of the bonds, so a formally empty shell has one too.", "Energies are from the Fermi level, and states are counted down to −12 eV, or −17 for Ti 3d and V 3d. A shell may have gaps between its marks, so its centre is a mean and needn't be a level. Weight in a distant band can pull a mark far out, and the centre too.", "Densities of states are of both spins, and are converged to about 5%, except beside narrow peaks and in dips. Those at the Fermi level are averaged over about 0.1 eV, so beside a steep edge they take in its tail.", "The rest of the states lies in shells that aren't named, such as most elements' outer s, or in no orbital, as between the atoms. Most metals' empty p shells aren't projected on, so their neighbours' counts and shares take in part of that weight.", "The remaining notes are on the crystal's structure and ground state.", "r²SCAN can give a metal moments that are too large, or that the real one lacks, and can choose the wrong order."], "values": {"filled_shells": {"Ti 3d": {"electrons_per_atom": 2.9, "centre_eV": -1.39, "lower_mark_eV": -3.2, "upper_mark_eV": -0.4}, "V 3d": {"electrons_per_atom": 4.0, "centre_eV": -1.56, "lower_mark_eV": -3.2, "upper_mark_eV": -0.4}, "Mn 3d": {"electrons_per_atom": 5.9, "centre_eV": -2.09, "lower_mark_eV": -3.5, "upper_mark_eV": -0.7}}, "states_at_the_fermi_level_per_eV_per_atom": 0.71, "mean_states_per_eV_per_atom_in_ranges_from_the_fermi_level": {"−1.5 to 0 eV": 1.47, "−0.3 to 0 eV": 0.77, "0 to 0.3 eV": 0.67, "0 to 1.5 eV": 1.07}, "shares_at_the_fermi_level_percent": {"V 3d": 35, "Ti 3d": 32, "Mn 3d": 20, "the rest": 14}, "states_at_the_fermi_level_per_eV_per_atom_of_its_element": {"Ti 3d": 0.67, "V 3d": 0.74, "Mn 3d": 0.41}}, "structure": {"cell": {"a": 7.734, "b": 5.031, "c": 8.764}, "sites": [["Ti", "4c", 0.1935, 0, 0], ["Ti", "4c", 0.3193, 0, 0.3332], ["V", "4c", 0.2596, 0, 0.6654], ["V", "4d", 0, 0.2424, 0.2533], ["Mn", "2a", 0, 0, 0.4979], ["Mn", "2b", 0.5, 0, 0.8401], ["Mn", "4e", 0.5, 0.2409, 0.0812]], "relaxed_in": "r²SCAN", "starting_structure": "a calculated one from the Alexandria database"}, "ground_state": {"method": "r²SCAN", "program": "our DFT code", "energy_above_hull_meV_per_atom": 59, "magnetic_order": "ferrimagnetic"}, "notes_on_the_results": {"notes": ["Within 1.5 eV of the Fermi level the density of states, per eV and atom and averaged over about 0.1 eV, is highest (1.97) at −0.95 eV. It stays above half of that from −1.98 to −0.33 eV, which reaches beyond those 1.5 eV. Within 1.5 eV of the Fermi level it is lowest (0.62) at +0.20 eV.", "The remaining notes are on the crystal's structure and ground state.", "Another structure of this formula, one from Alexandria in space group Imma, lies 46 meV per atom below the crystal."]}, "run_times": {"this_property": ["Our DFT code, r²SCAN single point with density of states (12 atoms, 320 k-points, 2,025-point k-mesh for the density of states, spin-polarised): 4.2 min on 16 vCPUs (Intel Xeon)."]}}